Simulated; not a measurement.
{"formula": "Sr2MgZn4Sn3", "space_group": "P-4m2", "property": "optical response and colour of a metal", "method": {"name": "r²SCAN", "program": "dft", "known_error": "In our tests on 21 metals, its reflectance near 633 nm missed the measured one by 4 percentage points in the median, but by 19 to 28 in copper, TiN and AuAl₂, and in an earlier test by 38 in VN."}, "notes": ["The spectrum is that of independent particles, without local fields or spin–orbit coupling. The free electrons' damping isn't calculated, but taken as 0.1 eV. The transitions between bands are smeared by 0.1 eV, and their lifetimes, which would smooth peaks and dips, are left out.", "A reflectance is a flat surface's at normal incidence, and the colour is that of its mirror reflection in daylight. They and ε are means over polarisations. The film is free-standing and has that mean ε, and the sunlight is AM1.5G. The sphere is far smaller than the wavelength, and a value for a range is a mean over photon energy.", "The lowest plasmon is taken as the first energy at which ε₁ rises through zero with an ε₂ under 2, or under 5 if that zero is sharp. The strongest peak of energy loss can lie far higher. Over 8 eV ε₁ often grazes zero, so the plasmon can be many eV wide, and another zero could have counted. Its energy hasn't been tested against measurement."], "structure": {"cell": {"a": 4.515, "c": 11.637}, "sites": [["Sr", "2g", 0, 0.5, 0.2596], ["Mg", "1a", 0, 0, 0], ["Zn", "1c", 0.5, 0.5, 0.5], ["Zn", "1d", 0, 0, 0.5], ["Zn", "2g", 0, 0.5, 0.8605], ["Sn", "1b", 0.5, 0.5, 0], ["Sn", "2g", 0, 0.5, 0.6331]], "relaxed_in": "r²SCAN", "starting_structure": "a calculated one from the Alexandria database"}, "values": {"unscreened_plasma_energy_of_free_electrons_eV": 3.73, "least_unscreened_plasma_energy_over_polarisations_eV": 1.72, "polarisation_of_plasmon_and_onset": "across c", "lowest_plasmon_eV": 12.07, "interband_onset_eV": null, "reflectance_percent": {"450 nm": 54, "550 nm": 55, "633 nm": 55, "650 nm": 55}, "permittivity_at_633_nm": {"ε1": 6.9, "ε2": 26}, "interband_ε2": {"0.5 eV": 19, "0.75 eV": 16, "1 eV": 20, "1.25 eV": 20, "1.5 eV": 21, "2 eV": 26, "3 eV": 21, "5 eV": 4.8}, "colour_CIELAB": {"L*": 79, "a*": 1, "b*": 0, "C*": 1}, "sunlight_absorbed_by_an_opaque_piece_percent": 45, "daylight_through_a_10_nm_film_percent": 18, "width_of_hyperbolic_range_eV": 0.44, "absorption_of_a_small_sphere_in_water_um2_per_um3": {"400 to 700 nm": 11, "700 to 1350 nm": 5.3}, "mean_interband_ε2_from_800_to_2500_nm": 19}, "ground_state": {"method": "r²SCAN", "program": "dft", "energy_above_hull_meV_per_atom": 42, "magnetic_order": "none"}, "notes_on_the_results": {"notes": ["The free electrons' plasma energy is 3.73 eV (4.4 across c and 1.7 along c). The plasmon is given for light polarised across c, where the crystal conducts best. That polarisation's ε₁ first rises through zero at 1.02 eV, but with an ε₂ of 9.7 that is too damped to count as a plasmon. The lowest zero that is sharp, or has little loss, is the plasmon at 12.07 eV.", "Up to 8 eV, the mean ε₂ of the transitions between bands has a local peak of 25 at 2.0 eV. For light polarised across c, the ε₂ of the transitions between bands is already over 1 at 0.3 eV, the lowest energy that is looked at, so no onset is given. A clear window, in which it stays under 1 just above the plasmon, is looked for only where the plasmon lies under 5 eV.", "At 633 nm, by axis, ε is 11 + 26i across c and −1.0 + 26i along c. Depending on the polarisation, it reflects 53% across c and 58% along c, a contrast of 5 points.", "Between 0.5 and 5 eV, a small sphere of it in water absorbs with its most prominent peak at 0.98 eV, where its cross-section for each volume is 7.6 μm² per μm³ and ε is −2.0 + 9.8i for the polarisation that absorbs most. By 5 eV that cross-section has risen further, to 102. The sphere's plasmon needs ε₁ near −3.5 and a small ε₂.", "From 0.37 eV to 0.81 eV the crystal is hyperbolic: ε₁ is negative for one polarisation and positive for another, and in both larger in size than ε₂. The loss matters least at 0.52 eV, where ε is −65 + 30i across c and 36 + 23i along c. Its lower end is set by the positive ε₁, and just beyond it ε is 22 + 24i along c. Its upper end is set by the positive ε₁, and just beyond it ε is 37 + 37i along c."]}, "run_times": {"this_property": ["r²SCAN single point with independent-particle optics (10 atoms, 256 k-points, 128-point k-mesh for the optics, 138 bands, k·p interpolation between the k-points): 1.8 min on 4 vCPUs (AMD EPYC)."]}}